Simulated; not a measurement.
{"material": "amorphous Al₇₇B₂₃ oxide", "family": "silicate glasses and oxynitrides", "design": {"base": "Al", "second": "B", "second_percent": 23, "third": null, "third_percent": 0, "fourth": null, "fourth_percent": 0, "nitrogen": 0}, "nominal_atomic_percent": {"Al": 30.8, "B": 9.2, "O": 60.0}, "method": "One cell of this glass, which learned potentials quenched from the melt and DFT then relaxed. One cell's values scatter about the glass's. Springs kept the hot anions from pairing. So fast a quench leaves more disorder than a real glass has, and the composition may really crystallise or unmix. VASP then calculated the cells in r²SCAN+rVV10 at one k-point, without spin. A cell counts as relaxed if no force is over 0.15 eV/Å. A learned potential proposes how the ions follow a strain or a field, and directions in which it slides are pinned. That can leave one cell's modulus a fifth too high. The moduli are Voigt's averages, an upper bound. Neighbours are counted within 1.32 times the cation's usual distance to its three nearest anions, and their means are over the cations. The mean bond length averages each kind of bond's median. The formation energy is from the elements' crystals and molecules, whose runs had their own cutoff and k-meshes, with no correction. The electrons' responses are plain r²SCAN's. The spectrum is of independent electrons on a finer mesh, with the empty bands raised by HSE06's shift. Tauc's line is fitted where α is 30,000 to 200,000 per cm, and no gap is given where it ends well below the cells' lowest transitions. The index is at 633 nm, from ε∞ in a finite field, with that spectrum's dispersion.", "check_against_measurements": {"summary": "Against measurements on dense films and bulk glasses of oxides and oxynitrides, this method's mean error, and its root-mean-square error in a change, were: density 1% low and 5% (45 cases); Young's modulus 18% low and 21% (29 cases); index 1% high and 3% (34 cases); dielectric constant κ 3% low and 37% (76 cases); Tauc gap 13% low and 23% (31 cases, and 1 with no value). Over amorphous materials of all sorts, they were 1% high and 2% for 50 bond lengths, and 1% high and 13% for 53 coordination numbers. No formation energy or thermal conductivity was compared.", "properties": {"density": {"bar": "met", "least_change_taken_as_resolved": "12%"}, "Young's modulus": {"bar": "missed, with an error in a change of 21% (23% among films), against a bar of 11% and 64% for predicting no change", "least_change_taken_as_resolved": "26%"}, "refractive index": {"bar": "missed, with an error in a change of 4.1% among films, against a bar of 3.5% and 19% for predicting no change", "least_change_taken_as_resolved": "7%"}, "dielectric constant κ": {"bar": "missed, with an error in a change of 37% (45% among films), against a bar of 15% and 90% for predicting no change", "least_change_taken_as_resolved": "45%"}, "Tauc gap": {"bar": "missed, with an error in a change of 23%, against a bar of 9% and 39% for predicting no change", "least_change_taken_as_resolved": "26%"}, "mean bond length": {"bar": "missed, with an error in a change of 2.7% among films, against a bar of 2% and 22% for predicting no change", "least_change_taken_as_resolved": "4%"}, "mean coordination number": {"bar": "missed, with an error in a change of 13% (15% among films), against a bar of 10% and 69% for predicting no change", "least_change_taken_as_resolved": "17%"}}}, "atoms_in_the_cell": {"Al": 31, "B": 9, "O": 60}, "density_g_per_cm3": 3.019, "youngs_modulus_gpa": 155.013, "mean_coordination": 4.35, "mean_bond_length_angstrom": 1.752, "formation_energy_ev_per_atom": -3.047, "bulk_modulus_gpa": 126.853, "shear_modulus_gpa": 59.789, "failures": [], "structure_from_the_learned_potential": {"cubic_cell_side_angstrom": 10.15, "positions_angstrom": {"Al": [[0.273, 7.009, 3.352], [7.676, 3.092, 9.923], [4.265, 0.614, 5.483], [3.013, 7.898, 1.592], [9.989, 1.725, 3.699], [1.06, 4.453, 4.918], [2.361, 9.884, 3.658], [3.769, 5.259, 6.191], [7.422, 0.571, 1.788], [7.158, 1.727, 4.663], [9.408, 5.033, 7.816], [0.813, 9.535, 1.528], [4.817, 9.959, 1.337], [4.558, 0.123, 8.389], [9.587, 0.314, 6.67], [9.213, 9.305, 4.401], [1.587, 8.733, 8.794], [5.449, 2.769, 7.58], [0.691, 6.286, 0.201], [9.603, 4.46, 2.079], [7.297, 0.279, 8.925], [4.695, 6.769, 4.225], [0.411, 7.768, 6.666], [5.182, 2.932, 2.387], [2.325, 2.735, 7.361], [5.962, 5.289, 8.548], [2.642, 5.294, 2.323], [6.28, 4.135, 5.006], [3.281, 8.432, 6.65], [7.094, 7.8, 2.736], [6.439, 8.925, 5.725]], "B": [[9.527, 2.259, 8.042], [6.78, 4.985, 1.589], [2.757, 2.606, 3.68], [9.226, 8.765, 9.909], [5.297, 7.99, 9.718], [8.849, 4.208, 5.015], [2.919, 1.862, 10.01], [7.822, 6.75, 7.198], [1.066, 2.827, 1.375]], "O": [[9.204, 6.792, 7.087], [3.918, 0.906, 10.079], [6.259, 3.613, 9.06], [8.759, 8.059, 3.237], [1.334, 4.157, 1.522], [3.822, 6.972, 5.787], [0.084, 0.529, 5.067], [0.615, 2.103, 7.47], [9.923, 6.176, 1.745], [3.844, 6.628, 2.731], [3.849, 1.834, 6.816], [5.79, 9.201, 9.205], [5.937, 0.431, 4.838], [6.402, 2.77, 6.103], [0.43, 5.253, 9.034], [4.923, 9.37, 6.671], [1.434, 8.241, 2.666], [3.469, 3.503, 2.867], [6.845, 7.484, 6.739], [5.666, 1.328, 1.849], [5.965, 1.194, 8.192], [8.756, 2.713, 4.775], [8.153, 9.598, 5.828], [2.892, 9.517, 5.274], [8.999, 3.337, 8.691], [1.675, 5.726, 3.834], [7.683, 1.377, 0.2], [3.022, 9.5, 8.109], [3.366, 1.451, 4.041], [2.322, 6.381, 0.869], [6.362, 3.01, 3.65], [1.451, 2.871, 4.085], [3.614, 9.447, 2.515], [0.405, 9.333, 7.516], [9.872, 4.416, 6.139], [9.62, 4.692, 3.842], [0.968, 0.513, 2.852], [6.926, 6.202, 2.095], [2.001, 9.115, 0.34], [2.881, 2.767, 9.012], [5.613, 4.325, 1.428], [4.841, 5.05, 4.753], [9.336, 9.528, 0.916], [4.454, 8.283, 0.588], [7.974, 4.246, 1.15], [2.36, 4.195, 6.24], [6.57, 9.183, 1.756], [7.721, 4.987, 5.213], [9.939, 2.595, 1.944], [6.066, 7.874, 4.217], [4.804, 4.577, 7.409], [0.089, 7.833, 9.632], [8.269, 8.984, 9.025], [1.938, 7.408, 7.462], [8.653, 1.198, 7.864], [5.489, 6.749, 9.278], [0.271, 7.951, 4.954], [7.61, 5.58, 7.979], [8.303, 0.742, 3.34], [1.874, 1.878, 0.82]]}}, "structure_relaxed_by_dft": {"cubic_cell_side_angstrom": 10.136, "positions_angstrom": {"Al": [[0.273, 6.994, 3.346], [7.661, 3.085, 9.913], [4.261, 0.621, 5.48], [3.009, 7.89, 1.598], [9.979, 1.727, 3.695], [1.053, 4.457, 4.912], [2.359, 9.868, 3.657], [3.755, 5.263, 6.189], [7.449, 0.542, 1.764], [7.151, 1.724, 4.653], [9.392, 5.018, 7.81], [0.803, 9.523, 1.532], [4.823, 9.944, 1.339], [4.554, 0.12, 8.386], [9.583, 0.314, 6.657], [9.206, 9.289, 4.39], [1.585, 8.72, 8.787], [5.441, 2.769, 7.561], [0.695, 6.265, 0.196], [9.579, 4.46, 2.075], [7.28, 0.279, 8.899], [4.688, 6.762, 4.22], [0.416, 7.746, 6.659], [5.181, 2.919, 2.372], [2.324, 2.746, 7.355], [5.943, 5.273, 8.545], [2.652, 5.282, 2.311], [6.265, 4.132, 4.994], [3.279, 8.428, 6.645], [7.084, 7.785, 2.735], [6.431, 8.915, 5.718]], "B": [[9.52, 2.254, 8.039], [6.763, 4.981, 1.585], [2.754, 2.608, 3.68], [9.201, 8.745, 9.895], [5.298, 7.978, 9.716], [8.829, 4.21, 5.007], [2.916, 1.857, 9.991], [7.809, 6.736, 7.19], [1.054, 2.82, 1.36]], "O": [[9.196, 6.778, 7.091], [3.915, 0.9, 10.07], [6.247, 3.598, 9.045], [8.751, 8.046, 3.227], [1.333, 4.148, 1.516], [3.82, 6.973, 5.78], [0.096, 0.526, 5.057], [0.625, 2.089, 7.469], [9.915, 6.17, 1.736], [3.841, 6.621, 2.728], [3.84, 1.849, 6.799], [5.789, 9.203, 9.215], [5.932, 0.433, 4.838], [6.402, 2.772, 6.092], [0.447, 5.234, 9.012], [4.918, 9.359, 6.669], [1.432, 8.241, 2.672], [3.466, 3.496, 2.85], [6.832, 7.475, 6.728], [5.677, 1.319, 1.84], [5.951, 1.193, 8.167], [8.744, 2.709, 4.761], [8.147, 9.584, 5.818], [2.886, 9.513, 5.275], [8.989, 3.33, 8.693], [1.678, 5.718, 3.818], [7.678, 1.371, 0.189], [3.016, 9.492, 8.103], [3.37, 1.456, 4.043], [2.322, 6.375, 0.864], [6.357, 3.01, 3.639], [1.445, 2.872, 4.084], [3.615, 9.437, 2.518], [0.404, 9.314, 7.51], [9.853, 4.406, 6.137], [9.603, 4.699, 3.836], [0.978, 0.528, 2.842], [6.914, 6.197, 2.092], [1.986, 9.107, 0.343], [2.888, 2.78, 9.003], [5.596, 4.318, 1.419], [4.822, 5.043, 4.751], [9.305, 9.523, 0.918], [4.442, 8.269, 0.592], [7.964, 4.242, 1.145], [2.347, 4.199, 6.234], [6.564, 9.158, 1.748], [7.7, 4.996, 5.199], [9.914, 2.592, 1.943], [6.058, 7.866, 4.214], [4.786, 4.571, 7.403], [0.084, 7.814, 9.627], [8.25, 8.969, 9.004], [1.943, 7.392, 7.459], [8.641, 1.193, 7.849], [5.492, 6.741, 9.265], [0.268, 7.927, 4.951], [7.597, 5.56, 7.976], [8.299, 0.732, 3.334], [1.852, 1.869, 0.796]]}}, "run_times": ["melt and quench on the learned potential PET-MAD-S 1.6 (with VASP's single points, to correct its pressure), 5 runs (100 atoms): 5,990 to 9,045 s each on 4 vCPUs (AMD EPYC).", "r²SCAN+rVV10 relaxation in VASP, 6 runs (100 atoms): 188 to 607 s each on 16 vCPUs (AMD EPYC, Intel Xeon).", "r²SCAN response to a field in VASP, 4 runs (100 atoms): 382 to 872 s each on 16 vCPUs (AMD EPYC, Intel Xeon).", "r²SCAN+rVV10 force constants in VASP, 4 runs (100 atoms): 361 to 614 s each on 16 vCPUs (AMD EPYC, Intel Xeon).", "r²SCAN+rVV10 elastic constants in VASP, 6 runs (100 atoms): 512 to 1,619 s each on 16 vCPUs (AMD EPYC).", "HSE06 levels in VASP, 4 runs (100 atoms): 66 to 149 s each on 16 vCPUs (AMD EPYC, Intel Xeon).", "r²SCAN optical spectrum in VASP, 4 runs (100 atoms): 263 to 579 s each on 16 vCPUs (AMD EPYC).", "melt and quench on the learned potential PET-MAD-S 1.6 (100 atoms): 7,659 s on 4 vCPUs (AMD EPYC)."]}